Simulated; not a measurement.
{"formula": "Sr2Pt6GaB", "space_group": "R-3m", "property": "optical response and colour of a metal", "method": {"name": "r²SCAN", "program": "dft", "known_error": "In our tests on 21 metals, its reflectance near 633 nm missed the measured one by 4 percentage points in the median, but by 19 to 28 in copper, TiN and AuAl₂, and in an earlier test by 38 in VN."}, "notes": ["The spectrum is that of independent particles, without local fields or spin–orbit coupling. The free electrons' damping isn't calculated, but taken as 0.1 eV. The transitions between bands are smeared by 0.1 eV, and their lifetimes, which would smooth peaks and dips, are left out.", "A reflectance is a flat surface's at normal incidence, and the colour is that of its mirror reflection in daylight. They and ε are means over polarisations. The film is free-standing and has that mean ε, and the sunlight is AM1.5G. The sphere is far smaller than the wavelength, and a value for a range is a mean over photon energy.", "The lowest plasmon is taken as the first energy at which ε₁ rises through zero with an ε₂ under 2, or under 5 if that zero is sharp. The strongest peak of energy loss can lie far higher. Over 8 eV ε₁ often grazes zero, so the plasmon can be many eV wide, and another zero could have counted. Its energy hasn't been tested against measurement."], "values": {"unscreened_plasma_energy_of_free_electrons_eV": 3.61, "least_unscreened_plasma_energy_over_polarisations_eV": 2.94, "polarisation_of_plasmon_and_onset": "across c", "lowest_plasmon_eV": 12.28, "interband_onset_eV": null, "reflectance_percent": {"450 nm": 54, "550 nm": 57, "633 nm": 59, "650 nm": 60}, "permittivity_at_633_nm": {"ε1": -2.8, "ε2": 23}, "interband_ε2": {"0.5 eV": 33, "0.75 eV": 17, "1 eV": 16, "1.25 eV": 26, "1.5 eV": 30, "2 eV": 22, "3 eV": 11, "5 eV": 5.3}, "plasmonic_quality_−ε1/ε2_at_633_nm": 0.12, "colour_CIELAB": {"L*": 80, "a*": 2, "b*": 3, "C*": 4}, "sunlight_absorbed_by_an_opaque_piece_percent": 44, "daylight_through_a_10_nm_film_percent": 23, "width_of_hyperbolic_range_eV": 0.0, "absorption_of_a_small_sphere_in_water_um2_per_um3": {"400 to 700 nm": 17, "700 to 1350 nm": 3.9}, "mean_interband_ε2_from_800_to_2500_nm": 23}, "structure": {"cell": {"a": 5.79, "c": 19.096}, "sites": [["Sr", "6c", 0, 0, 0.2873], ["Pt", "18h", 0.1568, 0.8432, 0.1063], ["Ga", "3a", 0, 0, 0], ["B", "3b", 0, 0, 0.5]], "relaxed_in": "r²SCAN", "starting_structure": "a calculated one from the Alexandria database"}, "ground_state": {"method": "r²SCAN", "program": "dft", "energy_above_hull_meV_per_atom": 41, "magnetic_order": "none"}, "notes_on_the_results": {"notes": ["The free electrons' plasma energy is 3.61 eV (3.9 across c and 2.9 along c). The plasmon is given for light polarised across c, where the crystal conducts best. That polarisation's ε₁ first rises through zero at 0.84 eV, but with an ε₂ of 20 that is too damped to count as a plasmon. The lowest zero that is sharp, or has little loss, is the plasmon at 12.28 eV.", "Up to 8 eV, the mean ε₂ of the transitions between bands has a local peak of 31 at 1.5 eV. For light polarised across c, the ε₂ of the transitions between bands is already over 1 at 0.3 eV, the lowest energy that is looked at, so no onset is given. A clear window, in which it stays under 1 just above the plasmon, is looked for only where the plasmon lies under 5 eV.", "At 633 nm, by axis, ε is −7.5 + 24i across c and 6.5 + 23i along c. Depending on the polarisation, it reflects 63% across c and 52% along c, a contrast of 11 points.", "The absorption of a small sphere of it in water has no strong, clear peak between 0.5 and 5 eV, but rises to 68 μm² per μm³ by 5 eV. The sphere's plasmon needs ε₁ near −3.5 and a small ε₂.", "From 1.63 eV to 2.60 eV, ε₁ is negative for one polarisation and positive for another, and that is the widest of several such stretches. But to count as hyperbolic it has to be larger in size than ε₂ in both, and no such range is 0.05 eV wide. Within that stretch it comes nearest at 2.00 eV, where ε is −7.6 + 22i across c and 6.7 + 22i along c."]}, "run_times": {"this_property": ["r²SCAN single point with independent-particle optics (10 atoms, 432 k-points, 168 bands, k·p interpolation between the k-points): 2.2 min on 4 vCPUs (AMD EPYC)."]}}